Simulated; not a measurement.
{"formula": "Cs2GeCl6", "space_group": "Fm-3m", "property": "point defect", "of": {"defect": "Cl vacancy"}, "method": {"name": "HSE06 supercell at one k-point, with the atoms held where r²SCAN+rVV10 left them after a search in PBEsol, and corrected for its size", "program": "VASP 6.6.1, with our DFT code for the band gap and the permittivities, and pydefect 0.10.1 for the correction", "known_error": "Seven anion vacancies' levels were 0.5 eV from measured ones on average."}, "notes": ["Charges from +1 to −1 were calculated, in a supercell of 54 atoms whose images lie 12.4 Å apart. There, at one mean-value k-point, away from Γ, VASP relaxed five defect structures with PBEsol, and then, with r²SCAN+rVV10, the best at each charge that the defect held. A relaxation stops, often at its first step in the second functional, once it is predicted to gain under 4 meV more in the first or 8 meV in the second, and that gain is counted. One that runs out of steps may have up to 50 meV left. The size correction (after Kumagai and Oba) uses a static permittivity of 5.0.", "The remaining notes are on the crystal's structure and ground state.", "The gap of a halide in r²SCAN+rVV10 is typically 25 to 35% too narrow, by our tests."], "caution": "Some of these results are doubtful; see the notes after them.", "values": {"host_band_gap_eV": 3.46, "stable_charges": [1, 0, -1], "transition_levels": [{"charges": "+1/0", "above_valence_band_eV": 2.73, "below_conduction_band_eV": 0.74}, {"charges": "0/-1", "above_valence_band_eV": 3.15, "below_conduction_band_eV": 0.32}]}, "structure": {"cell": {"a": 10.147}, "sites": [["Cs", "8c", 0.25, 0.25, 0.25], ["Ge", "4a", 0, 0, 0], ["Cl", "24e", 0.2281, 0, 0]], "relaxed_in": "r²SCAN+rVV10", "starting_structure": "a measured one from the Crystallography Open Database"}, "ground_state": {"method": "r²SCAN+rVV10", "program": "our DFT code", "energy_above_hull_meV_per_atom": 0, "magnetic_order": "none"}, "notes_on_the_results": {"notes": ["VASP then ran HSE06 on three of the defect's structures and on the perfect cell, with the atoms held. Those are the states that were stable in r²SCAN or might become so, and the hybrid hasn't tested any other charge. The valence-band top is the perfect cell's highest level, moved by r²SCAN's step from its k-point to the true top, and the gap of 3.5 eV is HSE06's by our DFT code.", "As the Fermi level rises through the gap, the defect's charge goes from +1 to 0, then −1. (+1/0) lies 2.73 eV above the valence-band top and 0.74 eV below the conduction-band bottom. (0/−1) lies 3.15 eV above the valence-band top and 0.32 eV below the conduction-band bottom.", "Counting from the valence-band top, the study from r²SCAN+rVV10's energies, in the same gap, has (+1/0) at 2.53 eV; (0/−1) at 3.08 eV.", "At a charge of +1, its nearest Ge (at first 2.32 Å away) moves about 0.35 Å outwards. At a charge of 0, with one unpaired electron and 95% of the atoms' spin on one Ge and four Cl, its nearest Ge (at first 2.32 Å away) moves about 0.15 Å outwards. At a charge of −1, its nearest Ge (at first 2.32 Å away) moves about 0.1 Å inwards.", "In the study in r²SCAN, the last electron at a charge of −1 is bound hardly more deeply, if at all, than one that traps itself in the perfect crystal, which gains 0.39 eV with its self-interaction avoided. So it may belong or pass to the host, and that charge may not be stable. HSE06 often makes so wide a gap too narrow, by a few tenths of an eV or, in the widest, by over 2 eV, so levels may lie further from one edge or both than is given, and one just inside the true gap may be missed."]}, "run_times": {"this_property": ["Our DFT code, r²SCAN single point, 2 runs (9 atoms): 6 s (4×4×4 k-mesh) and 7 s (6×6×6 k-mesh) on 4 vCPUs (AMD EPYC).", "Our DFT code, r²SCAN single point with band energies, 2 runs (9 atoms, 4×4×4 k-mesh): 6 s (bands at 20 k-points) and 6 s (bands at 2 k-points) on 4 vCPUs (AMD EPYC).", "Our DFT code, HSE06 single point (9 atoms, 4×4×4 k-mesh): 11 s on 16 vCPUs (AMD EPYC).", "Our DFT code, r²SCAN single point with band energies (9 atoms, 4×4×4 k-mesh, bands at 4 k-points): 7 s on 4 vCPUs (Intel Xeon).", "Our DFT code, r²SCAN DFPT Γ-point phonons, permittivity and Born charges with their ground state (9 atoms, 4×4×4 k-mesh, further k-points of its own for the field's response): 11 s on 16 vCPUs (AMD EPYC).", "pydefect, finite-size charge corrections, 6 runs: 2 to 4 s each on 4 vCPUs, summing to 17 s.", "Its runs, timed or not, include those on the perfect crystal, and the semilocal search for the defect's structures."]}}